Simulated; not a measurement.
{"fragment": "CF3C(O)2CHC(O)CF(O)O", "formula": "C5HO5F4", "face": "Cu(111)", "about": "Part of a network of reactions for the thermal atomic layer deposition of Cu on itself. The slab was cut from the crystal at rev-vdW-DF2's lattice (a = 3.608 Å), and is 6.2 Å thick, with its lowest 50% of atoms held. In rev-vdW-DF2's tests of this slab with Cl, CO and an adatom, a finer k-mesh than the energies' moved an energy of adsorption by up to 0.02 eV (1.4%), a wider cell (where the site was the same) by 0.03 eV (2.2%), and more held layers by 0.04 eV (3.0%), where the percentages are of those energies' mean size.", "method": "Plane-wave PAW DFT. rev-vdW-DF2 made the structures and vibrations, from starts that learned potentials proposed, and r²SCAN+rVV10, optB88-vdW and RPBE are single points on those structures. optB88-vdW is close kin to rev-vdW-DF2, so their agreement shows little, and RPBE has no dispersion, so it binds large fragments too weakly. A star marks what is adsorbed. Each fragment is alone in its cell on a clean face, where a film that grows is crowded and rough. Energies are electronic, with no zero-point energy unless they say so. The slab is Cu100, with its lowest 50 atoms held, in a cell of 1.41 nm² by 22.5 Å, with a dipole correction. Its k-mesh is 2×2 shifted for structures and 3×3 shifted for energies, which are extrapolated from a Gaussian smearing of 0.2 eV. Each energy had a search for lower electronic states. rev-vdW-DF2's also tested for a magnet, and the other methods have spin only where it found one. Free molecules and solids were relaxed in rev-vdW-DF2 too, in cells and meshes of their own, and each method has one cutoff for them and the slab. Atoms count as bonded within 1.22 times the sum of their covalent radii plus 0.1 Å, and hollows of different stacking aren't told apart. Wavenumbers are with the slab held still, so by the reduced mass the stretch of a bond to one of its atoms is too low, by up to about half where that atom is much the lighter.", "search": "The learned potential PET-MAD relaxed 112 starts, which were made by docking it at random sites. It then tried 96 changes to the lowest. Another learned potential relaxed 144 more starts. DFT relaxed 4 of the proposed structures.", "known_errors": ["Against 9 binding energies of H, O and small molecules on Ru, Rh and Ir, derived from measurements, the mean absolute error was 0.33 eV (29% of the mean size) in rev-vdW-DF2, 0.49 (43%) in r²SCAN+rVV10, 0.33 (29%) in optB88-vdW and 0.29 (25%) in RPBE. In rev-vdW-DF2, all of them were too strong. RPBE's error is mostly that of NH₃ and two alkanes, which it binds too weakly or not at all. In rev-vdW-DF2, 7 differences between them of over 0.2 eV (0.61 on average) were 25% off, and 100% had the right sign. So rev-vdW-DF2 missed our pass mark (0.2 eV and 25%, with differences under 50% off and 85% right in sign). Trends between faces are barely tested. No measured case had a halogen, a precursor or a large ligand, or was on Mo or a compound.", "A random 75 early fragments were searched again, about three times as hard and from another seed. In rev-vdW-DF2 that found a state over 0.1 eV lower (3% of a mean formation energy) in 6 of them, by at most 0.8 eV. The larger ones among them had had about 50 to 65 starts on PET-MAD, where later ones have 112."], "first_starts_that_became_something_else_on_PET-MAD": {"CF3C(O)2CHC(O)C(O)O* + F*": 33, "CF3C(O)CHC(O)CF(O)O* + O*": 11, "CF3C(O)CHC(O)C(O)O* + F* + O*": 9, "cyclo[C(CF3)(O)CH(C(CF(O)2)(O))O]*": 5, "others": 16}, "formation_energy_eV": {"reaction": "5 H2O(g) + 5 CH4(g) + 4 HF(g) → CF3C(O)2CHC(O)CF(O)O* + 16.5 H2(g)", "rev-vdW-DF2": 11.1, "r²SCAN+rVV10": 11.03, "optB88-vdW": 10.63, "RPBE": 15.27, "range": "4.64 eV, 39% of their mean size (0.47 eV without RPBE)", "signs": "agree"}, "in_rev-vdW-DF2": {"bonded": "O to 1 Cu; C to 1 Cu (×2); O to 2 Cu (×3); O to 3 Cu", "bonds_to_the_slab_Å": {"O1–Cu(s)": [1.99], "C3–Cu(s)": [2.16], "O6–Cu(s)": [1.98, 2.11], "O7–Cu(s)": [1.95, 2.1], "C12–Cu(s)": [2.38], "O13–Cu(s)": [2.02, 2.12], "O14–Cu(s)": [2.06, 2.08, 2.16]}, "own_bonds_Å": {"O1–C2": 1.28, "C2–C3": 1.42, "C3–C5": 1.52, "C5–O6": 1.43, "C5–O7": 1.41, "C5–C8": 1.56, "C8–F9": 1.35, "C8–F10": 1.35, "C8–F11": 1.35, "C2–C12": 1.6, "C12–O13": 1.39, "C12–O14": 1.4, "C12–F15": 1.39}, "bader_charge_e": -2.8, "bader_charges_e": {"O1": -1.1, "C2": 0.76, "C3": -0.15, "C5": 1.0, "O6": -1.01, "O7": -1.04, "C8": 1.77, "F9": -0.63, "F10": -0.63, "F11": -0.62, "C12": 1.53, "O13": -1.07, "O14": -1.06, "F15": -0.61}, "work_function_eV": {"clean": 5.04, "with_it": 6.03}, "d_band_centre_of_the_bonded_atoms_when_clean_eV": -2.45, "largest_move_of_a_slab_atom_Å": 0.3, "wavenumbers_cm-1": "54 55 61 86 103 107 154 168 192 202 246 264 276 292 312 363 372 419 428 438 466 516 533 564 569 638 667 683 727 774 798 846 900 907 962 983 1001 1047 1109 1119 1145 1207 1364 1421 3060", "poses_and_their_eV_above_it_on_the_structures_mesh": [["O to 1 Cu; C to 1 Cu (×2); O to 2 Cu (×3); O to 3 Cu", 0.0], ["O to 1 Cu (×2); C to 1 Cu (×2); O to 2 Cu (×3)", 0.05], ["O to 3 Cu (×2); O to 2 Cu (×2); O to 1 Cu", 0.12], ["O to 2 Cu (×3); O to 1 Cu; O to 3 Cu", 0.12]], "structure_Å": "O1 0.00 0.00 1.97; C2 -1.13 -0.61 2.04; C3 -1.34 -2.01 2.07; H4 -2.34 -2.31 2.38; C5 -0.33 -3.13 2.21; O6 -0.92 -4.30 1.63; O7 0.91 -2.91 1.58; C8 -0.03 -3.47 3.70; F9 -1.18 -3.77 4.36; F10 0.80 -4.53 3.80; F11 0.54 -2.42 4.31; C12 -2.46 0.28 2.06; O13 -3.55 -0.41 1.54; O14 -2.23 1.49 1.39; F15 -2.72 0.57 3.39; Cu(s) 0.49 0.31 0.07; Cu(s) -1.00 -1.92 -0.06; Cu(s) -2.18 -4.19 0.11; Cu(s) 0.48 -4.28 0.04; Cu(s) 1.68 -1.93 0.09; Cu(s) -2.14 0.28 -0.30; Cu(s) -4.78 0.28 0.09; Cu(s) -3.49 -1.96 0.10; Cu(s) -3.48 2.48 0.09; Cu(s) -0.81 2.49 0.10"}, "run_times": ["a search for a fragment's poses with the learned potential PET-MAD (115 atoms): 1,360 s on 16 vCPUs (AMD EPYC).", "relaxations with a learned potential, and not DFT (115 atoms): 43 s on one shared H100.", "rev-vdW-DF2 relaxation of a slab, 5 runs (100 to 115 atoms): 52 to 431 s each on 16 vCPUs (AMD EPYC, Intel Xeon).", "rev-vdW-DF2 single point on a slab, with a search for lower electronic states, 4 runs (100 to 115 atoms): 53 to 1,519 s each on 16 vCPUs (AMD EPYC, Intel Xeon).", "r²SCAN+rVV10 single point on a slab, with a search for lower electronic states, 2 runs (100 to 115 atoms): 245 to 388 s each on 16 vCPUs (AMD EPYC, Intel Xeon).", "optB88-vdW single point on a slab, with a search for lower electronic states, 2 runs (100 to 115 atoms): 121 to 138 s each on 16 vCPUs (AMD EPYC, Intel Xeon).", "RPBE single point on a slab, with a search for lower electronic states, 2 runs (100 to 115 atoms): 48 to 94 s each on 16 vCPUs (AMD EPYC).", "rev-vdW-DF2 force constants of an adsorbate by finite differences in the DFT code, 3 runs (115 atoms): 1,413 to 5,275 s each on 16 vCPUs (AMD EPYC, Intel Xeon)."]}